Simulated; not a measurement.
{"formula": "BaGe6N8", "space_group": "Imm2", "property": "relaxed structure and formation energy", "method": {"name": "r²SCAN", "program": "dft", "known_error": "On compounds other than oxides and halides in our tests, it missed measured formation enthalpies by 0.06 eV per atom and volumes by 1.6% on average. Its competing phases and elements may have used any of our builds. Put on one zero, their energies agreed within 0.13 meV per atom in nine of ten, but about one magnetic run in fifty ended in another state."}, "notes": ["A learned potential took the relaxation's first steps, and DFT finished it. No distortion of lower symmetry was looked for, except any that an order of spins or orbitals brings, so the crystal may be unstable against one.", "The hull is built from a list of measured and predicted phases of these elements, in the same method. Most of those were relaxed by a learned potential and then loosely by DFT, which in a few left the potential's cell as it was.", "A label such as Ge1 counts that element's sites, in the structure's order.", "The formation energy is relative to bcc Ba, diamond Ge and N₂ molecules.", "Our list of phases has no other structure of this formula, so none was compared.", "The gap in r²SCAN is typically 20 to 30% too narrow, by our tests."], "values": {"formation_energy_eV_per_atom": -0.357, "energy_above_hull_meV_per_atom": 0, "cohesive_energy_eV_per_atom": 4.6, "band_gap_eV": 3.44, "gap_is_direct": false, "least_direct_gap_eV": 3.75, "density_g_per_cm3": 5.48, "volume_Å3_per_atom": 13.84, "magnetic_order": "none", "dimensions_of_bonding": 3, "is_polar": true, "nearest_neighbours_Å": {"Ge–N": 1.79, "Ba–N": 2.82}, "neighbours": {"Ba": "10 N at 2.82 to 3.30 Å [4 more N at 3.88 Å]", "Ge1": "3 N at 1.85 Å and 1 Ge at 2.45 Å [GeN₃, with angles of 106 and 113°]", "Ge2": "4 N (1 at 1.79, 2 at 1.86 and 1 at 1.88 Å) [GeN₄ tetrahedron, angles 100 to 116°]", "N1": "2 Ge at 1.79 Å (121° apart) and 2 Ba at 2.82 and 3.30 Å", "N2": "3 Ge (1 at 1.85 and 2 at 1.88 Å) and 1 Ba at 3.11 Å", "N3": "3 Ge (1 at 1.85 and 2 at 1.86 Å) and 1 Ba at 3.29 Å"}, "shortest_distances_of_other_pairs_Å": {"Ba–Ge": 3.74}, "lowest_mixture_of_other_formulas": [{"formula": "Ba2Ge5N8", "space_group": "Pmn2_1", "share_of_atoms": 0.5, "formation_energy_eV_per_atom": -0.498, "structure_is_by_analogy": true}, {"formula": "Ge3N4", "space_group": "P6_3/m", "share_of_atoms": 0.467, "formation_energy_eV_per_atom": -0.164, "structure_is_from": "the Materials Project"}, {"formula": "Ge", "share_of_atoms": 0.033}], "energy_above_that_mixture_meV_per_atom": -31}, "structure": {"cell": {"a": 8.325, "b": 9.773, "c": 5.105}, "sites": [["Ba", "2a", 0, 0, 0], ["Ge", "4d", 0, 0.3748, 0.4695], ["Ge", "8e", 0.2038, 0.3406, 0.9787], ["N", "4c", 0.2018, 0, 0.5572], ["N", "4d", 0, 0.3113, 0.1279], ["N", "8e", 0.185, 0.3061, 0.622]], "relaxed_in": "r²SCAN", "before_relaxation": {"source": "a guess, made by putting other elements into another crystal's structure, and relaxing or resizing it with learned potentials", "space_group": "Imm2", "cell": {"a": 8.338, "b": 9.749, "c": 5.101}, "sites": [["Ba", "2a", 0, 0, 0], ["Ge", "4d", 0, 0.3737, 0.4729], ["Ge", "8e", 0.203, 0.3404, 0.9822], ["N", "4c", 0.2022, 0, 0.5594], ["N", "4d", 0, 0.3101, 0.1312], ["N", "8e", 0.184, 0.3054, 0.6258]]}}, "notes_on_the_results": {"notes": ["Through its 10 N, Ba shares edges with 2 Ba and 8 Ge, and corners with 10 Ge. Through its 3 N, Ge1 shares corners with 3 Ba and 6 Ge (Ge–N–Ge 109 to 122°). Through its 4 N, Ge2 shares edges with 2 Ba, and corners with 1 Ba and 7 Ge (Ge–N–Ge 109 to 129°).", "The relaxed crystal is itself among the listed phases, one built by analogy with a form of BaSi₆N₈.", "No moments survive from a start with parallel spins.", "The band gap is indirect, from the zone-boundary point k = (0.5, 0.5, 0) to a point near k = (0, 1, 0.22). The least direct gap lies at a point near k = (0, 1, 0.3). Here k is in the reciprocal axes of the conventional cell."]}, "run_times": {"relaxation_and_ground_state": ["The learned potential PET-MAD, first guess at the structure, which DFT may not use (15 atoms): 15 s on 4 vCPUs (AMD EPYC).", "r²SCAN single point, 2 runs (15 atoms): 24 s (45 k-points, spin-polarised) and 26 s (192 k-points) on 4 vCPUs (AMD EPYC).", "r²SCAN relaxation (15 atoms, 45 k-points, 7 steps): 24 s on 4 vCPUs (AMD EPYC).", "r²SCAN single point with band energies (15 atoms, 45 k-points, bands at 72 k-points): 11 s on 16 vCPUs (AMD EPYC).", "r²SCAN single point with band energies, 2 runs (15 atoms, 45 k-points): 17 s (bands at 15 k-points) and 20 s (bands at 29 k-points) on 4 vCPUs (AMD EPYC).", "Together these used 11 vCPU-minutes."]}}